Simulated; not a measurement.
{"material": "amorphous Hf₈₉Y₁₁ oxide", "nominal_atomic_percent": {"Hf": 30.22, "O": 66.04, "Y": 3.74}, "how_its_cells_were_made": "The learned potential PET-MAD-S 1.6 cooled 6 melts of about 101 atoms (starting temperature 4300 to 4500 K) at 96 to 280 K/ps, with its pressure corrected to DFT's, to 45% of their starting temperature, and then to 300 K in a few ps. VASP, in r²SCAN+rVV10 without spin, then relaxed each glass's atoms and volume at 0 K. Springs kept the hot anions from pairing. So fast a quench leaves more disorder than a real glass has, and the composition may really crystallise or unmix.", "cell": "Number 3 of 6. One cell's values scatter about the glass's.", "atoms_in_the_cell": {"Hf": 30, "O": 66, "Y": 4}, "structure": {"method": "A learned potential's quench, last relaxed in r²SCAN+rVV10 by our DFT code.", "cubic_cell_side_angstrom": 10.605, "positions_angstrom": {"Hf": [[2.42, 2.11, 7.3], [8.76, 6.96, 3.15], [10.09, 6.94, 10.05], [3.86, 4.08, 0.12], [9.73, 0.37, 9.64], [0.09, 9.03, 1.6], [0.24, 4.09, 2.08], [5.27, 1.75, 2.69], [6.71, 6.79, 9.16], [3.48, 9.61, 2.5], [2.02, 1.44, 1.09], [5.38, 1.15, 6.23], [7.41, 3.98, 4.43], [3.64, 10.47, 9.19], [5.27, 6.38, 3.04], [8.45, 6.84, 6.57], [3.26, 7.58, 0.03], [9.11, 1.47, 2.65], [7.12, 9.92, 8.11], [8.18, 3.2, 7.69], [5.35, 4.64, 6.96], [0.12, 3.5, 9.39], [10.48, 3.97, 5.38], [3.12, 4.24, 4.52], [7.33, 4.09, 0.95], [4.53, 8.1, 6.48], [5.86, 1.95, 9.54], [1.09, 8.87, 7.76], [9.43, 9.77, 5.62], [6.62, 9.49, 4.04]], "O": [[7.41, 5.3, 2.76], [3.45, 4.03, 6.51], [0.51, 1.96, 2.36], [7.59, 5.79, 0.01], [7.79, 0.52, 9.98], [4.32, 1.61, 8.02], [5.02, 5.16, 1.39], [8.85, 6.78, 8.52], [1.49, 10.28, 2.23], [2.13, 3.58, 1.12], [9.1, 7.75, 1.22], [5.87, 5.44, 4.97], [3.95, 7.71, 1.98], [0.87, 6.97, 8.62], [7.43, 3.28, 9.63], [10.32, 8.46, 3.52], [5.51, 0.61, 4.34], [3.08, 9.92, 0.43], [3.36, 6.08, 3.94], [5.59, 10.47, 9.67], [1.27, 5.43, 5.75], [1.91, 3.63, 8.61], [4.63, 3.43, 3.53], [9.13, 10.09, 7.68], [9.94, 4.35, 7.67], [6.73, 7.9, 7.22], [3.64, 1.84, 10.39], [5.38, 10.23, 2.12], [0.03, 9.13, 9.68], [0.67, 1.67, 10.2], [6.77, 7.81, 2.63], [10.58, 5.07, 0.06], [6.87, 1.44, 7.76], [3.06, 5.73, 9.96], [5.14, 8.16, 4.62], [5.01, 3.94, 8.96], [7.25, 10.3, 5.88], [3.38, 1.49, 5.62], [8.15, 8.16, 4.83], [1.29, 7.63, 0.8], [1.91, 0.31, 8.14], [4.93, 9.89, 7.23], [10.2, 7.86, 6.38], [9.58, 2.05, 8.49], [7.23, 5.17, 7.53], [9.14, 3.19, 1.11], [9.48, 3.48, 3.6], [2.51, 7.78, 6.51], [5.72, 2.7, 0.86], [6.11, 3.04, 5.95], [1.4, 3.72, 3.82], [9.83, 0.65, 4.33], [7.22, 2.52, 2.99], [4.61, 6.4, 7.58], [7.84, 10.41, 2.76], [3.32, 1.2, 2.71], [8.61, 3.01, 5.78], [5.27, 7.66, 10.23], [10.49, 5.88, 2.94], [0.89, 2.38, 6.06], [7.58, 8.57, 9.54], [8.8, 5.56, 5.05], [2.65, 9.27, 4.23], [9.68, 0.1, 1.09], [2.99, 8.58, 8.83], [0.78, 9.98, 6.03]], "Y": [[2.33, 5.72, 7.73], [6.97, 9.37, 0.82], [1.53, 0.74, 4.39], [1.42, 7.38, 4.58]]}}, "density": {"method": "The volume that VASP's r²SCAN+rVV10 gave after the learned potential's quench.", "known_error": "It was 4% from the measured density (root mean square) in 45 oxide glasses and dense films.", "g_per_cm3": 9.42}, "thermal_conductivity": {"method": "Calculated by the harmonic theory of Allen and Feldman, in r²SCAN+rVV10 without spin, by our plane-wave PAW DFT code. That relaxed the cell's atoms again at its volume, to 0.003 eV/Å, and found its force constants by perturbation theory, at 500 eV and Γ. They were interpolated to 4×4×4 wavevectors, with the long-ranged forces of the Born charges. A mode's diffusivity sums its couplings to the others by the heat flux, and we gave that sum's delta function a Gaussian's standard deviation of 1.1 meV, which is four spacings of the lower half of the modes. The modes have Bose–Einstein statistics, and the structure is frozen at every temperature. Anharmonicity, the long free paths of sound waves, any electrons' heat and a film's interfaces are left out.", "known_error": "It usually reads low, and it failed its check on films. For about 55 bulk oxide glasses at room temperature, it gave a median 0.8 of the measured value, and 0.65 to 1.1 for eight in ten. About a quarter of those were measured as diffusivities, which we multiplied by our own heat capacities. For 19 oxide and nitride films the median was 0.8 too, but that range was 0.5 to 1.6, and it predicted the changes between one laboratory's films no better than assuming none. In–Zn and In–Ga–Zn oxides read 0.45 to 0.75, and no oxide of Hf or Zr could be checked. Other temperatures are nearly unchecked, and the cold values can be much lower still, as Si₃N₄'s was at 100 K.", "at_300_k_w_per_m_k": 0.91, "along_x_y_and_z_at_300_k_w_per_m_k": [0.879, 0.894, 0.955], "by_temperature_w_per_m_k": {"100 K": 0.447, "150 K": 0.62, "200 K": 0.749, "250 K": 0.843, "300 K": 0.91, "400 K": 0.992, "500 K": 1.04, "600 K": 1.07}}, "dielectric_response": {"method": "Perturbation theory in r²SCAN+rVV10 by our DFT code, on a shifted 2×2×2 mesh, with the ions' part from the harmonic modes at Γ. One soft mode can dominate that part in a cell.", "known_error": "These weren't themselves checked against measurements. In 356 oxide cells both constants were a median 2% above those of a method in VASP, whose static constant erred by about 25% against measured oxides. That one was 1.6 to 1.8 times too high for five of nine films with much La or Zr, and only 0.4 to 0.6 of the four highest measured constants, those of Nb₂O₅, SrTa₂O₆, LaLuO₃ and a bismuth borate.", "electronic_dielectric_constant": 4.55, "static_dielectric_constant": 24.9, "mean_born_charges_e": {"Hf": 5.05, "O": -2.54, "Y": 4.05}}, "notes_on_the_results": {"remarks": ["1 of the 6 melts showed Bragg peaks at first, and ended amorphous only when cooled again, faster."]}, "run_times": ["r²SCAN+rVV10 relaxation, perturbation theory with a field and Allen–Feldman sums in our DFT code (100 atoms): 1,032 s on 16 vCPUs (AMD EPYC)."]}